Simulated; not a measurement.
{"title": "S in place of N, by its depth in GaN(0001)-2×2 with Ga adatoms", "sort": "surface segregation", "process": "epitaxy on GaN from the vapour, or its doping, pretreatment or contamination", "equation": "S (deep) + N (shallow) → S (shallow) + N (deep)", "surface": "GaN(0001)-2×2 with Ga adatoms: the face that ends in Ga, with one adatom over a second-layer atom (the T4 site) and one rest atom in each 2×2 unit. It is clean.", "series": [{"series": "surface segregation, as the dopant changes (its sublattice: anion sites; crystal: GaN; face: (0001)-2×2 with metal adatoms; cover: none)", "what_changes": "the dopant", "here": "S"}, {"series": "surface segregation, as the crystal changes (dopant: S; its sublattice: anion sites; face: (0001)-2×2 with metal adatoms; cover: none)", "what_changes": "the crystal", "here": "GaN"}, {"series": "surface segregation, as the face changes (dopant: S; its sublattice: anion sites; crystal: GaN; cover: none)", "what_changes": "the face", "here": "(0001)-2×2 with metal adatoms"}], "method": {"slab": "The slab has 10 atomic layers, and was built at the bulk's r²SCAN+rVV10 lattice constants. Its lowest two layers are held, as is the underside's ending of H on three dangling bonds in four and BF₃ on the fourth. The top's reconstruction and cover were chosen, and weren't tested against others. The dopant was relaxed from the lattice's sites, and from those with four neighbours in the lattice also with one bond stretched. No other form, such as an interstitial, was searched for. For this record DFT relaxed all but the 45 held atoms of the slab's 144 (Ga₆₃B₃N₅₉H₉SF₉), in a periodic cell of 11.01 by 11.01 Å at 120° (1.05 nm²) that is 27.5 Å high.", "dft": "Plane-wave PAW DFT in our DFT code, with a cutoff of 570 eV (around which the plane waves fade out), a 2×2 mesh of k-points shifted from Γ by 0.5 and 0.5 of a step, Gaussian smearing of 0.02 eV and a dipole correction. Structures were converged on r²SCAN+rVV10's own forces, to 0.03 eV/Å unless a doubt says otherwise, by our optimiser, in which a learned potential only chooses the next point. Each energy is then a single point with a search for lower electronic states, magnetic ones included. The values in HSE06-D3(BJ), rev-vdW-DF2 and RPBE are such single points on r²SCAN+rVV10's structures, and not those methods' own minima or saddles. RPBE has no dispersion term, so can put a state that dispersion binds, as it does a large adsorbed molecule, far too high. The values on a finer k-mesh are single points on the same structures.", "search": "Each slab was relaxed by DFT from the built lattice, with no search for rebuilt forms, so a lower form may exist.", "warnings": "The optimiser's points go through the program's interface for dynamics, which can warn of a trajectory's energy whenever the search jumps to an unrelated structure. A real change of electronic state at a given structure shows against its single point, and is then listed as a doubt."}, "known_errors": ["This sort of step missed our check against measurements. Against 6 measured segregation enthalpies on Si(001) and Ge(001), r²SCAN+rVV10 was off by 0.29 eV on average (53% of their mean size), and too low in 4. On the same structures the error was 0.30 eV (53%) in HSE06-D3(BJ), 0.26 eV (47%) in rev-vdW-DF2, 0.28 eV (51%) in RPBE. Of 9 differences over 0.3 eV between those cases, r²SCAN+rVV10 had the right sign in 8, and was off by 0.39 eV (72%) on average. The references are all one laboratory's, from growth that may not have reached equilibrium, and no compound was checked.", "On our structures, mostly of non-metals, VASP's single points repeated 133 of r²SCAN+rVV10's barriers to 0.008 eV on average (1% of their mean size), and 159 reaction energies to 0.012 eV (1%). A finer k-mesh moved such values by under 0.01 eV on average (under 1%), and by 0.17 eV at most.", "Segregation energies can depend more on the k-mesh than that average, where the dopant gives a carrier. A dopant can also give its carrier to the surface's own states, and its energy then needn't have levelled off by the deep reference's layer.", "Energies are electronic ones, extrapolated to no smearing, with no zero-point, thermal or entropy terms and no spin–orbit coupling. They hold for this slab and coverage, and the slab's size wasn't varied for this case."], "doubts": ["This thin slab has an unscreened field from the crystal's polarisation, which a thick film lacks. It shifts a charged dopant's energy with depth, so these values aren't a thick film's.", "Some of these results are doubtful; see the notes after them."], "values": [{"quantity": "segregation energy to the second atomic layer", "definition": "The neutral slab's energy with the S atom there, less that with it in the sixth atomic layer, so it's negative where the shallower site is favoured. There is one S atom to 105 Å² of the face, so neither state is the dilute bulk's. Where a layer has several such sites, the lowest counts. A state whose carrier was spread out was also relaxed from the structure and moments of one in which it's trapped.", "eV": {"r²SCAN+rVV10": -1.67, "HSE06-D3(BJ)": -1.79, "rev-vdW-DF2": -1.31, "RPBE": -1.23, "r²SCAN+rVV10 on a finer k-mesh": -1.68}, "agreement": "The slab's 3 methods with dispersion agree on the sign, and span 0.48 eV, or 29% of r²SCAN+rVV10's value. RPBE, without dispersion, has the same sign as r²SCAN+rVV10."}, {"quantity": "segregation energy to the fourth atomic layer", "definition": "As for the value before, at this site.", "eV": {"r²SCAN+rVV10": -0.45, "HSE06-D3(BJ)": -0.49, "rev-vdW-DF2": -0.41, "RPBE": -0.39, "r²SCAN+rVV10 on a finer k-mesh": -0.45}, "agreement": "The slab's 3 methods with dispersion agree on the sign, and span 0.08 eV, or 18% of r²SCAN+rVV10's value. RPBE, without dispersion, has the same sign as r²SCAN+rVV10."}], "notes": ["In HSE06-D3(BJ) the total moment of the state “S in the fourth atomic layer” and the state “S in the sixth atomic layer” doesn't fit the number of electrons, since levels are partly filled over the k-points. A state with a gap may lie lower in that method."], "states": {"about": "All of these are r²SCAN+rVV10's, unless a key names another method. An atom's number is its place in the cell, and a bonded neighbour is any atom within about 1.3 times the sum of the covalent radii, which at a saddle can be a mere contact. Atoms' moments are Hirshfeld's. A slab's gap and edges are those of the whole thin slab at its k-points, surface states and underside included, so they aren't the material's own. Those points omit Γ, so they can overstate even the slab's gap, and serve only to compare states. The dipole is the whole cell's, and is positive where its positive end is on top.", "each": [{"state": "S in the second atomic layer", "formula": "Ga₆₃B₃N₅₉H₉SF₉", "forms_relaxed_by_dft": 4, "bonded_neighbours_Å": {"S17": "Ga29 2.30, Ga6 2.31, Ga7 2.31, Ga3 2.38"}, "bader_charges_e": {"S17": -1.01}, "moments_muB": {"cell": 1.0, "Ga3": 0.49}, "gap_eV": {"r²SCAN+rVV10": 0.68, "HSE06-D3(BJ)": 1.05}, "band_edges_from_the_vacuum_eV": {"r²SCAN+rVV10": {"highest_filled": -4.43, "lowest_empty": -3.75}, "HSE06-D3(BJ)": {"highest_filled": -4.44, "lowest_empty": -3.38}}, "dipole_e_Å": 1.08, "positions_Å": "Ga3 0.71 1.22 19.39; Ga6 4.01 3.17 19.38; Ga7 0.75 5.06 19.38; S17 1.83 3.16 18.60; Ga29 1.83 3.17 16.31"}, {"state": "S in the fourth atomic layer", "formula": "Ga₆₃B₃N₅₉H₉SF₉", "forms_relaxed_by_dft": 5, "bonded_neighbours_Å": {"S39": "Ga51 2.28, Ga25 2.28, Ga29 2.28, Ga27 2.28"}, "bader_charges_e": {"S39": -1.08}, "gap_eV": {"r²SCAN+rVV10": 0.0, "HSE06-D3(BJ)": 0.0}, "dipole_e_Å": 0.93, "positions_Å": "Ga25 1.99 -0.27 16.60; Ga27 -1.23 1.59 16.60; Ga29 1.99 3.45 16.60; S39 0.92 1.59 15.82; Ga51 0.92 1.59 13.54"}, {"state": "S in the sixth atomic layer", "formula": "Ga₆₃B₃N₅₉H₉SF₉", "forms_relaxed_by_dft": 5, "bonded_neighbours_Å": {"S64": "Ga76 2.23, Ga54 2.26, Ga49 2.26, Ga52 2.26"}, "bader_charges_e": {"S64": -1.06}, "gap_eV": {"r²SCAN+rVV10": 0.0, "HSE06-D3(BJ)": 0.0}, "dipole_e_Å": 0.76, "positions_Å": "Ga49 3.52 -0.26 13.97; Ga52 6.72 1.59 13.97; Ga54 3.52 3.43 13.97; S64 4.58 1.59 13.23; Ga76 4.59 1.59 11.00"}]}, "notes_on_the_results": {"doubts": ["In the deep reference the dopant's carrier is spread out, while with the dopant in some shallower sites it's trapped on one other atom. Those values include that trapping, which a hybrid tends to favour."]}, "run_times": ["r²SCAN+rVV10 relaxation in our DFT code, with the learned potential PET-MAD choosing the steps, 14 runs (144 atoms): 445 to 2,503 s each on 16 vCPUs (AMD EPYC, Intel Xeon).", "r²SCAN+rVV10 single point in our DFT code, with a search for lower electronic states, 14 runs (144 atoms): 347 to 1,936 s each on 16 vCPUs (AMD EPYC, AMD EPYC 9755, Intel Xeon).", "rev-vdW-DF2 single point in our DFT code, with a search for lower electronic states, 3 runs (144 atoms): 187 to 281 s each on 16 vCPUs (AMD EPYC, Intel Xeon).", "RPBE single point in our DFT code, with a search for lower electronic states, 3 runs (144 atoms): 184 to 375 s each on 16 vCPUs (AMD EPYC, Intel Xeon).", "HSE06-D3(BJ) single point in our DFT code, with a search for lower electronic states, 3 runs (144 atoms): 30 to 31 s each on one H100.", "r²SCAN+rVV10 single point in our DFT code, with a search for lower electronic states, 3 runs (144 atoms): 378 to 514 s each on 60 vCPUs (AMD EPYC, Intel Xeon)."]}